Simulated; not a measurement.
{"material": "amorphous Ta₀.₇Ca₀.₃O₂.₀₅ on 4H-SiC", "family": "amorphous insulators on GaN and silicon carbide", "design": {"channel": "4H-SiC", "host": "Ta", "guest": "Ca", "share": 0.3, "nitrogen": 0}, "what": "one periodic stack of amorphous Ta₀.₇Ca₀.₃O₂.₀₅ and 4H-SiC(0001), with two interfaces", "formula": "Ca9Ta22C120H24O76Si120", "method": "Quenched from the melt with the learned potential PET-MAD, and partly relaxed in r²SCAN with the channel's inner planes held. The barriers use this stack's line-up, HSE06 edges for the channel, and dielectric-dependent PBE0 edges for the vibrating glass. The channel is two mirrored halves, whose backs are capped with hydrogen and face each other across a gap.", "check_against_measurements": {"summary": "Barriers for holes were compared with 18 photoemission values from three groups, mostly of simple oxides on GaN. A change of insulator within one group's values was 0.63 eV off, against 1.03 eV for predicting no change, but among the metal oxides alone it was hardly better than predicting no change. Barriers for electrons failed the same check (1.6 eV off, no better than no change), and oxynitrides, the interface's own dipole and the other properties are unchecked.", "properties": {"barrier for holes": {"bar": "missed, with an error in a change of 0.63 eV, where 0.5 was allowed and predicting no change gives 1.03", "least_change_taken_as_resolved": "0.65 eV"}}, "failed": {"barrier for electrons": "an error in a change of 1.63 eV, against a bar of 0.50 and 1.60 for predicting no change"}}, "known_limit": "Against 12 measured cases on GaN and SiC, ten of this method's conduction edges were within about 0.8 eV, as often high as low. MgO's was about 3 eV too low, and that of an oxide of Al and Ti 1.5 eV too high. So a change in the barrier for electrons between insulators was no better than predicting none.", "caveats": ["By our own rule, a cell is partly crystallised if its cations' strongest Bragg peak is over half a perfect crystal's. Glassy ones have 0.15 to 0.4 of it, and some lie between.", "The hybrid's gaps of these glasses can miss those of real films by about 2 eV either way. Silica's is 9.9 eV against a measured 8.9 (Afanas'ev and Stesmans, 2000), and MgO's barriers on GaN are 2.3 eV for holes and 0.1 for electrons, against a measured 1.2 and 2.8 (Supardan and colleagues, 2019)."], "quench_ps": 13.8, "partly_crystallised": false, "strongest_bragg_peak_of_the_cations": 0.328, "barriers_ev": {"electrons": 0.851, "holes": 2.036}, "r2scan_gap_at_one_k_point_ev": 2.889, "largest_force_left_ev_angstrom": 0.089, "structure_from_learned_potential": {"lattice_angstrom": [[9.228, 5.328, 0.0], [-9.228, 5.328, 0.0], [0.0, 0.0, 45.75]], "sites_fractional": [["Si", 0.0031, 0.4998, 0.5987], ["Si", 0.1722, 0.8361, 0.599], ["Si", 0.0018, 0.9993, 0.5993], ["Si", 0.1662, 0.3313, 0.5994], ["Si", 0.3345, 0.6664, 0.599], ["Si", 0.3339, 0.1659, 0.5986], ["Si", 0.5005, 0.5015, 0.5988], ["Si", 0.6656, 0.8321, 0.598], ["Si", 0.4992, 0.9981, 0.5992], ["Si", 0.6666, 0.3344, 0.5989], ["Si", 0.8325, 0.6636, 0.6002], ["Si", 0.8381, 0.1643, 0.5999], ["C", 0.1689, 0.6674, 0.5853], ["C", 0.3359, 0.0015, 0.5844], ["C", 0.1676, 0.1662, 0.5853], ["C", 0.333, 0.499, 0.5856], ["C", 0.4993, 0.8327, 0.585], ["C", 0.5001, 0.3341, 0.5854], ["C", 0.6682, 0.6662, 0.5851], ["C", 0.8342, 0.9977, 0.5853], ["C", 0.6688, 0.1663, 0.5868], ["C", 0.8349, 0.4993, 0.5856], ["C", 0.0005, 0.8312, 0.5864], ["C", 0.001, 0.3325, 0.5851], ["Si", 0.1672, 0.6668, 0.544], ["Si", 0.3338, 0.0003, 0.5437], ["Si", 0.1667, 0.1667, 0.5441], ["Si", 0.333, 0.4997, 0.5441], ["Si", 0.4994, 0.8332, 0.5439], ["Si", 0.4998, 0.3334, 0.544], ["Si", 0.6672, 0.6666, 0.544], ["Si", 0.8336, 0.9997, 0.5441], ["Si", 0.6671, 0.1667, 0.5446], ["Si", 0.8337, 0.5, 0.5441], ["Si", 0.9997, 0.8328, 0.5445], ["Si", 0.0, 0.3331, 0.5441], ["C", 0.1667, 0.5, 0.5303], ["C", 0.3333, 0.8333, 0.5303], ["C", 0.1667, 1.0, 0.5303], ["C", 0.3333, 0.3333, 0.5303], ["C", 0.5, 0.6667, 0.5303], ["C", 0.5, 0.1667, 0.5303], ["C", 0.6667, 0.5, 0.5303], ["C", 0.8333, 0.8333, 0.5303], ["C", 0.6667, 1.0, 0.5303], ["C", 0.8333, 0.3333, 0.5303], ["C", 0.0, 0.6667, 0.5303], ["C", 0.0, 0.1667, 0.5303], ["Si", 0.1667, 0.5, 0.4889], ["Si", 0.3333, 0.8333, 0.4889], ["Si", 0.1667, 1.0, 0.4889], ["Si", 0.3333, 0.3333, 0.4889], ["Si", 0.5, 0.6667, 0.4889], ["Si", 0.5, 0.1667, 0.4889], ["Si", 0.6667, 0.5, 0.4889], ["Si", 0.8333, 0.8333, 0.4889], ["Si", 0.6667, 1.0, 0.4889], ["Si", 0.8333, 0.3333, 0.4889], ["Si", 0.0, 0.6667, 0.4889], ["Si", 0.0, 0.1667, 0.4889], ["C", 0.1667, 0.6667, 0.4751], ["C", 0.3333, 0.0, 0.4751], ["C", 0.1667, 0.1667, 0.4751], ["C", 0.3333, 0.5, 0.4751], ["C", 0.5, 0.8333, 0.4751], ["C", 0.5, 0.3333, 0.4751], ["C", 0.6667, 0.6667, 0.4751], ["C", 0.8333, 0.0, 0.4751], ["C", 0.6667, 0.1667, 0.4751], ["C", 0.8333, 0.5, 0.4751], ["C", 0.0, 0.8333, 0.4751], ["C", 0.0, 0.3333, 0.4751], ["Si", 0.1667, 0.6667, 0.4339], ["Si", 0.3333, 0.0, 0.4339], ["Si", 0.1667, 0.1667, 0.4339], ["Si", 0.3333, 0.5, 0.4339], ["Si", 0.5, 0.8333, 0.4339], ["Si", 0.5, 0.3333, 0.4339], ["Si", 0.6667, 0.6667, 0.4339], ["Si", 0.8333, 0.0, 0.4339], ["Si", 0.6667, 0.1667, 0.4339], ["Si", 0.8333, 0.5, 0.4339], ["Si", 0.0, 0.8333, 0.4339], ["Si", 0.0, 0.3333, 0.4339], ["C", 1.0, 0.5, 0.4203], ["C", 0.1667, 0.8333, 0.4203], ["C", 0.0, 0.0, 0.4203], ["C", 0.1667, 0.3333, 0.4203], ["C", 0.3333, 0.6667, 0.4203], ["C", 0.3333, 0.1667, 0.4203], ["C", 0.5, 0.5, 0.4203], ["C", 0.6667, 0.8333, 0.4203], ["C", 0.5, 1.0, 0.4203], ["C", 0.6667, 0.3333, 0.4203], ["C", 0.8333, 0.6667, 0.4203], ["C", 0.8333, 0.1667, 0.4203], ["Si", 1.0, 0.5, 0.3789], ["Si", 0.1667, 0.8333, 0.3789], ["Si", 0.0, 0.0, 0.3789], ["Si", 0.1667, 0.3333, 0.3789], ["Si", 0.3333, 0.6667, 0.3789], ["Si", 0.3333, 0.1667, 0.3789], ["Si", 0.5, 0.5, 0.3789], ["Si", 0.6667, 0.8333, 0.3789], ["Si", 0.5, 1.0, 0.3789], ["Si", 0.6667, 0.3333, 0.3789], ["Si", 0.8333, 0.6667, 0.3789], ["Si", 0.8333, 0.1667, 0.3789], ["C", 0.1667, 0.6667, 0.3651], ["C", 0.3333, 0.0, 0.3651], ["C", 0.1667, 0.1667, 0.3651], ["C", 0.3333, 0.5, 0.3651], ["C", 0.5, 0.8333, 0.3651], ["C", 0.5, 0.3333, 0.3651], ["C", 0.6667, 0.6667, 0.3651], ["C", 0.8333, 0.0, 0.3651], ["C", 0.6667, 0.1667, 0.3651], ["C", 0.8333, 0.5, 0.3651], ["C", 0.0, 0.8333, 0.3651], ["C", 0.0, 0.3333, 0.3651], ["H", 0.1667, 0.6667, 0.3417], ["H", 0.3333, 0.0, 0.3417], ["H", 0.1667, 0.1667, 0.3417], ["H", 0.3333, 0.5, 0.3417], ["H", 0.5, 0.8333, 0.3417], ["H", 0.5, 0.3333, 0.3417], ["H", 0.6667, 0.6667, 0.3417], ["H", 0.8333, 0.0, 0.3417], ["H", 0.6667, 0.1667, 0.3417], ["H", 0.8333, 0.5, 0.3417], ["H", 0.0, 0.8333, 0.3417], ["H", 0.0, 0.3333, 0.3417], ["Si", 0.0025, 0.5017, 0.0005], ["Si", 0.164, 0.8349, 0.0019], ["Si", 0.9976, 0.0007, 0.0008], ["Si", 0.1683, 0.3327, 0.999], ["Si", 0.3269, 0.6706, 0.9982], ["Si", 0.334, 0.167, 0.0019], ["Si", 0.4978, 0.5024, 0.0001], ["Si", 0.6649, 0.8362, 0.9991], ["Si", 0.5014, 0.0043, 0.9998], ["Si", 0.6716, 0.3447, 0.9987], ["Si", 0.8326, 0.673, 0.0004], ["Si", 0.8302, 0.1681, 0.9992], ["C", 0.1655, 0.6685, 0.0147], ["C", 0.3338, 0.0007, 0.014], ["C", 0.166, 0.1671, 0.014], ["C", 0.331, 0.5035, 0.0126], ["C", 0.4976, 0.8344, 0.0127], ["C", 0.5017, 0.3373, 0.0137], ["C", 0.6638, 0.669, 0.0136], ["C", 0.8306, 0.0019, 0.0137], ["C", 0.6669, 0.1735, 0.0131], ["C", 0.8368, 0.5065, 0.0135], ["C", 0.9984, 0.8361, 0.0147], ["C", 0.0003, 0.3326, 0.0128], ["Si", 0.1667, 0.6667, 0.0554], ["Si", 0.3338, 1.0, 0.0553], ["Si", 0.1662, 0.1668, 0.0552], ["Si", 0.3328, 0.501, 0.0545], ["Si", 0.4994, 0.8331, 0.0545], ["Si", 0.5009, 0.3343, 0.055], ["Si", 0.6659, 0.6671, 0.0549], ["Si", 0.8326, 0.0003, 0.0549], ["Si", 0.6668, 0.1682, 0.0546], ["Si", 0.834, 0.5011, 0.0549], ["Si", 0.9994, 0.8335, 0.0555], ["Si", 0.0001, 0.3329, 0.0546], ["C", 0.1667, 0.5, 0.0687], ["C", 0.3333, 0.8333, 0.0687], ["C", 0.1667, 1.0, 0.0687], ["C", 0.3333, 0.3333, 0.0687], ["C", 0.5, 0.6667, 0.0687], ["C", 0.5, 0.1667, 0.0687], ["C", 0.6667, 0.5, 0.0687], ["C", 0.8333, 0.8333, 0.0687], ["C", 0.6667, 1.0, 0.0687], ["C", 0.8333, 0.3333, 0.0687], ["C", 0.0, 0.6667, 0.0687], ["C", 0.0, 0.1667, 0.0687], ["Si", 0.1667, 0.5, 0.1101], ["Si", 0.3333, 0.8333, 0.1101], ["Si", 0.1667, 1.0, 0.1101], ["Si", 0.3333, 0.3333, 0.1101], ["Si", 0.5, 0.6667, 0.1101], ["Si", 0.5, 0.1667, 0.1101], ["Si", 0.6667, 0.5, 0.1101], ["Si", 0.8333, 0.8333, 0.1101], ["Si", 0.6667, 1.0, 0.1101], ["Si", 0.8333, 0.3333, 0.1101], ["Si", 0.0, 0.6667, 0.1101], ["Si", 0.0, 0.1667, 0.1101], ["C", 0.1667, 0.6667, 0.1239], ["C", 0.3333, 0.0, 0.1239], ["C", 0.1667, 0.1667, 0.1239], ["C", 0.3333, 0.5, 0.1239], ["C", 0.5, 0.8333, 0.1239], ["C", 0.5, 0.3333, 0.1239], ["C", 0.6667, 0.6667, 0.1239], ["C", 0.8333, 0.0, 0.1239], ["C", 0.6667, 0.1667, 0.1239], ["C", 0.8333, 0.5, 0.1239], ["C", 0.0, 0.8333, 0.1239], ["C", 0.0, 0.3333, 0.1239], ["Si", 0.1667, 0.6667, 0.1651], ["Si", 0.3333, 0.0, 0.1651], ["Si", 0.1667, 0.1667, 0.1651], ["Si", 0.3333, 0.5, 0.1651], ["Si", 0.5, 0.8333, 0.1651], ["Si", 0.5, 0.3333, 0.1651], ["Si", 0.6667, 0.6667, 0.1651], ["Si", 0.8333, 0.0, 0.1651], ["Si", 0.6667, 0.1667, 0.1651], ["Si", 0.8333, 0.5, 0.1651], ["Si", 0.0, 0.8333, 0.1651], ["Si", 0.0, 0.3333, 0.1651], ["C", 1.0, 0.5, 0.1787], ["C", 0.1667, 0.8333, 0.1787], ["C", 0.0, 0.0, 0.1787], ["C", 0.1667, 0.3333, 0.1787], ["C", 0.3333, 0.6667, 0.1787], ["C", 0.3333, 0.1667, 0.1787], ["C", 0.5, 0.5, 0.1787], ["C", 0.6667, 0.8333, 0.1787], ["C", 0.5, 1.0, 0.1787], ["C", 0.6667, 0.3333, 0.1787], ["C", 0.8333, 0.6667, 0.1787], ["C", 0.8333, 0.1667, 0.1787], ["Si", 1.0, 0.5, 0.2201], ["Si", 0.1667, 0.8333, 0.2201], ["Si", 0.0, 0.0, 0.2201], ["Si", 0.1667, 0.3333, 0.2201], ["Si", 0.3333, 0.6667, 0.2201], ["Si", 0.3333, 0.1667, 0.2201], ["Si", 0.5, 0.5, 0.2201], ["Si", 0.6667, 0.8333, 0.2201], ["Si", 0.5, 1.0, 0.2201], ["Si", 0.6667, 0.3333, 0.2201], ["Si", 0.8333, 0.6667, 0.2201], ["Si", 0.8333, 0.1667, 0.2201], ["C", 0.1667, 0.6667, 0.2339], ["C", 0.3333, 0.0, 0.2339], ["C", 0.1667, 0.1667, 0.2339], ["C", 0.3333, 0.5, 0.2339], ["C", 0.5, 0.8333, 0.2339], ["C", 0.5, 0.3333, 0.2339], ["C", 0.6667, 0.6667, 0.2339], ["C", 0.8333, 0.0, 0.2339], ["C", 0.6667, 0.1667, 0.2339], ["C", 0.8333, 0.5, 0.2339], ["C", 0.0, 0.8333, 0.2339], ["C", 0.0, 0.3333, 0.2339], ["H", 0.1667, 0.6667, 0.2573], ["H", 0.3333, 0.0, 0.2573], ["H", 0.1667, 0.1667, 0.2573], ["H", 0.3333, 0.5, 0.2573], ["H", 0.5, 0.8333, 0.2573], ["H", 0.5, 0.3333, 0.2573], ["H", 0.6667, 0.6667, 0.2573], ["H", 0.8333, 0.0, 0.2573], ["H", 0.6667, 0.1667, 0.2573], ["H", 0.8333, 0.5, 0.2573], ["H", 0.0, 0.8333, 0.2573], ["H", 0.0, 0.3333, 0.2573], ["O", 0.4593, 0.4581, 0.7971], ["O", 0.0042, 0.906, 0.907], ["O", 0.398, 0.0807, 0.884], ["O", 0.222, 0.168, 0.912], ["Ca", 0.1926, 0.0295, 0.73], ["Ca", 0.5092, 0.9496, 0.8668], ["O", 0.6671, 0.8428, 0.9629], ["Ca", 0.0198, 0.7271, 0.6681], ["Ta", 0.1888, 0.9853, 0.8855], ["O", 0.46, 0.1568, 0.7436], ["O", 0.6225, 0.8742, 0.8374], ["Ta", 0.0175, 0.1439, 0.665], ["O", 0.8147, 0.0034, 0.9196], ["O", 0.2154, 0.9313, 0.6876], ["O", 0.3777, 0.1454, 0.8063], ["O", 0.8534, 0.1591, 0.635], ["O", 0.841, 0.044, 0.7948], ["O", 0.7276, 0.2078, 0.7151], ["O", 0.5662, 0.8431, 0.6932], ["O", 0.3361, 0.1578, 0.6346], ["Ta", 0.4146, 0.031, 0.7801], ["O", 0.4874, 0.4927, 0.9638], ["O", 0.2521, 0.9059, 0.7625], ["Ta", 0.5845, 0.2738, 0.8795], ["O", 0.7635, 0.5814, 0.7919], ["O", 0.3141, 0.438, 0.911], ["O", 0.7293, 0.7648, 0.7396], ["O", 0.9403, 0.6237, 0.9266], ["O", 0.2101, 0.8273, 0.9081], ["O", 0.1977, 0.1349, 0.8581], ["O", 0.6638, 0.2268, 0.8496], ["Ca", 0.8254, 0.4028, 0.812], ["O", 0.0187, 0.3212, 0.6809], ["O", 0.501, 0.3634, 0.6886], ["Ca", 0.3932, 0.6381, 0.821], ["O", 0.0187, 0.5079, 0.6345], ["O", 0.7727, 0.4607, 0.6888], ["O", 0.652, 0.655, 0.6803], ["O", 0.7024, 0.6781, 0.9182], ["O", 0.3142, 0.7188, 0.8573], ["Ta", 0.5197, 0.7031, 0.6642], ["Ta", 0.1552, 0.5029, 0.664], ["Ta", 0.3479, 0.2969, 0.8213], ["O", 0.8217, 0.6462, 0.6361], ["O", 0.1329, 0.5571, 0.9063], ["O", 0.3379, 0.1732, 0.9663], ["O", 0.6588, 0.166, 0.9091], ["O", 0.4336, 0.8888, 0.8023], ["O", 0.3421, 0.547, 0.6821], ["O", 0.1277, 0.6185, 0.6876], ["O", 0.1911, 0.8502, 0.6342], ["O", 0.5206, 0.3569, 0.9195], ["Ta", 0.6085, 0.3045, 0.7206], ["O", 0.1542, 0.8247, 0.9665], ["O", 0.9546, 0.3145, 0.7756], ["Ta", 0.6334, 0.597, 0.7706], ["O", 0.1823, 0.3248, 0.9631], ["O", 0.0187, 0.5038, 0.9649], ["Ta", 0.6496, 0.0272, 0.9342], ["O", 0.7387, 0.3611, 0.7543], ["Ta", 0.359, 0.0298, 0.6603], ["Ta", 0.7313, 0.52, 0.9312], ["O", 0.5101, 0.5134, 0.6347], ["Ca", 0.9972, 0.3225, 0.9314], ["O", 0.1234, 0.8378, 0.8574], ["Ca", 0.4752, 0.6623, 0.9307], ["Ta", 0.6495, 0.4865, 0.6629], ["O", 0.6482, 0.1346, 0.7893], ["O", 0.197, 0.2449, 0.7475], ["Ta", 0.6434, 0.9318, 0.7994], ["O", 0.4815, 0.339, 0.8553], ["O", 0.5628, 0.4569, 0.7403], ["Ta", 0.731, 0.92, 0.7215], ["O", 0.306, 0.6756, 0.9621], ["O", 0.0251, 0.9742, 0.7652], ["O", 0.8205, 0.6867, 0.965], ["O", 0.8588, 0.9988, 0.6868], ["O", 0.1673, 0.1693, 0.6876], ["O", 0.6434, 0.8209, 0.6335], ["O", 0.2894, 0.4229, 0.8467], ["Ta", 0.2073, 0.3017, 0.8798], ["O", 0.5127, 0.1446, 0.6849], ["Ta", 0.7829, 0.2012, 0.756], ["Ta", 0.1323, 0.6806, 0.9385], ["O", 0.4874, 0.9917, 0.6351], ["Ta", 0.0381, 0.1445, 0.7722], ["Ta", 0.1337, 0.6643, 0.8704], ["O", 0.6612, 0.3465, 0.6348], ["Ta", 0.8595, 0.8685, 0.9344], ["O", 0.5765, 0.7346, 0.7864], ["O", 0.158, 0.3273, 0.6352], ["O", 0.011, 0.0115, 0.6349], ["O", 0.7505, 0.4496, 0.8938], ["O", 0.6939, 0.3829, 0.9634], ["O", 0.9851, 0.9866, 0.9652], ["Ca", 0.7643, 0.2464, 0.6674], ["O", 0.3377, 0.6581, 0.6354], ["O", 0.1611, 0.2228, 0.8064], ["O", 0.0286, 0.2654, 0.8856], ["O", 0.0085, 0.533, 0.8448], ["Ca", 0.3314, 0.3823, 0.7134], ["O", 0.8193, 0.1657, 0.9635], ["O", 0.6289, 0.966, 0.7501], ["Ta", 0.3455, 0.3118, 0.9395], ["O", 0.5146, 0.0105, 0.9643], ["O", 0.8901, 0.106, 0.7377], ["O", 0.5232, 0.8703, 0.9117]]}, "structure_after_r2scan": {"lattice_angstrom": [[9.228, 5.328, 0.0], [-9.228, 5.328, 0.0], [0.0, 0.0, 45.75]], "sites_fractional": [["Si", 0.0029, 0.4987, 0.5985], ["Si", 0.1714, 0.8341, 0.5986], ["Si", 0.0012, 0.9978, 0.5988], ["Si", 0.1658, 0.3297, 0.5992], ["Si", 0.3339, 0.6647, 0.5989], ["Si", 0.3331, 0.1645, 0.5983], ["Si", 0.4999, 0.4997, 0.5987], ["Si", 0.665, 0.8307, 0.598], ["Si", 0.4988, 0.9971, 0.5991], ["Si", 0.6661, 0.3322, 0.5986], ["Si", 0.8315, 0.6613, 0.6002], ["Si", 0.8379, 0.1628, 0.5996], ["C", 0.1686, 0.666, 0.5852], ["C", 0.3354, 0.0003, 0.5844], ["C", 0.1672, 0.1649, 0.5852], ["C", 0.3328, 0.4977, 0.5856], ["C", 0.4989, 0.8317, 0.5851], ["C", 0.4996, 0.3326, 0.5854], ["C", 0.6677, 0.6649, 0.5853], ["C", 0.8336, 0.9961, 0.5852], ["C", 0.6685, 0.1648, 0.5867], ["C", 0.8345, 0.4977, 0.5856], ["C", 0.9998, 0.8294, 0.5865], ["C", 0.0007, 0.3314, 0.5851], ["Si", 0.1672, 0.6666, 0.544], ["Si", 0.3337, 0.0, 0.5437], ["Si", 0.1668, 0.1665, 0.544], ["Si", 0.333, 0.4994, 0.5441], ["Si", 0.4993, 0.833, 0.5439], ["Si", 0.4996, 0.3332, 0.544], ["Si", 0.6672, 0.6664, 0.5441], ["Si", 0.8333, 0.9992, 0.544], ["Si", 0.6671, 0.1663, 0.5445], ["Si", 0.8336, 0.4997, 0.5442], ["Si", 0.9994, 0.8323, 0.5445], ["Si", 1.0, 0.3329, 0.5441], ["C", 0.1667, 0.5, 0.5303], ["C", 0.3333, 0.8333, 0.5303], ["C", 0.1667, 1.0, 0.5303], ["C", 0.3333, 0.3333, 0.5303], ["C", 0.5, 0.6667, 0.5303], ["C", 0.5, 0.1667, 0.5303], ["C", 0.6667, 0.5, 0.5303], ["C", 0.8333, 0.8333, 0.5303], ["C", 0.6667, 1.0, 0.5303], ["C", 0.8333, 0.3333, 0.5303], ["C", 0.0, 0.6667, 0.5303], ["C", 0.0, 0.1667, 0.5303], ["Si", 0.1667, 0.5, 0.4889], ["Si", 0.3333, 0.8333, 0.4889], ["Si", 0.1667, 1.0, 0.4889], ["Si", 0.3333, 0.3333, 0.4889], ["Si", 0.5, 0.6667, 0.4889], ["Si", 0.5, 0.1667, 0.4889], ["Si", 0.6667, 0.5, 0.4889], ["Si", 0.8333, 0.8333, 0.4889], ["Si", 0.6667, 1.0, 0.4889], ["Si", 0.8333, 0.3333, 0.4889], ["Si", 0.0, 0.6667, 0.4889], ["Si", 0.0, 0.1667, 0.4889], ["C", 0.1667, 0.6667, 0.4751], ["C", 0.3333, 0.0, 0.4751], ["C", 0.1667, 0.1667, 0.4751], ["C", 0.3333, 0.5, 0.4751], ["C", 0.5, 0.8333, 0.4751], ["C", 0.5, 0.3333, 0.4751], ["C", 0.6667, 0.6667, 0.4751], ["C", 0.8333, 0.0, 0.4751], ["C", 0.6667, 0.1667, 0.4751], ["C", 0.8333, 0.5, 0.4751], ["C", 0.0, 0.8333, 0.4751], ["C", 0.0, 0.3333, 0.4751], ["Si", 0.1667, 0.6667, 0.4339], ["Si", 0.3333, 0.0, 0.4339], ["Si", 0.1667, 0.1667, 0.4339], ["Si", 0.3333, 0.5, 0.4339], ["Si", 0.5, 0.8333, 0.4339], ["Si", 0.5, 0.3333, 0.4339], ["Si", 0.6667, 0.6667, 0.4339], ["Si", 0.8333, 0.0, 0.4339], ["Si", 0.6667, 0.1667, 0.4339], ["Si", 0.8333, 0.5, 0.4339], ["Si", 0.0, 0.8333, 0.4339], ["Si", 0.0, 0.3333, 0.4339], ["C", 1.0, 0.5, 0.4203], ["C", 0.1667, 0.8333, 0.4203], ["C", 0.0, 0.0, 0.4203], ["C", 0.1667, 0.3333, 0.4203], ["C", 0.3333, 0.6667, 0.4203], ["C", 0.3333, 0.1667, 0.4203], ["C", 0.5, 0.5, 0.4203], ["C", 0.6667, 0.8333, 0.4203], ["C", 0.5, 1.0, 0.4203], ["C", 0.6667, 0.3333, 0.4203], ["C", 0.8333, 0.6667, 0.4203], ["C", 0.8333, 0.1667, 0.4203], ["Si", 1.0, 0.5, 0.3789], ["Si", 0.1667, 0.8333, 0.3789], ["Si", 0.0, 0.0, 0.3789], ["Si", 0.1667, 0.3333, 0.3789], ["Si", 0.3333, 0.6667, 0.3789], ["Si", 0.3333, 0.1667, 0.3789], ["Si", 0.5, 0.5, 0.3789], ["Si", 0.6667, 0.8333, 0.3789], ["Si", 0.5, 1.0, 0.3789], ["Si", 0.6667, 0.3333, 0.3789], ["Si", 0.8333, 0.6667, 0.3789], ["Si", 0.8333, 0.1667, 0.3789], ["C", 0.1667, 0.6667, 0.3651], ["C", 0.3333, 0.0, 0.3651], ["C", 0.1667, 0.1667, 0.3651], ["C", 0.3333, 0.5, 0.3651], ["C", 0.5, 0.8333, 0.3651], ["C", 0.5, 0.3333, 0.3651], ["C", 0.6667, 0.6667, 0.3651], ["C", 0.8333, 0.0, 0.3651], ["C", 0.6667, 0.1667, 0.3651], ["C", 0.8333, 0.5, 0.3651], ["C", 0.0, 0.8333, 0.3651], ["C", 0.0, 0.3333, 0.3651], ["H", 0.1667, 0.6667, 0.3417], ["H", 0.3333, 0.0, 0.3417], ["H", 0.1667, 0.1667, 0.3417], ["H", 0.3333, 0.5, 0.3417], ["H", 0.5, 0.8333, 0.3417], ["H", 0.5, 0.3333, 0.3417], ["H", 0.6667, 0.6667, 0.3417], ["H", 0.8333, 0.0, 0.3417], ["H", 0.6667, 0.1667, 0.3417], ["H", 0.8333, 0.5, 0.3417], ["H", 0.0, 0.8333, 0.3417], ["H", 0.0, 0.3333, 0.3417], ["Si", 0.0021, 0.5008, 0.0005], ["Si", 0.1635, 0.8339, 0.0017], ["Si", 0.9972, 0.9996, 0.0009], ["Si", 0.1682, 0.3318, 0.9992], ["Si", 0.3268, 0.6695, 0.9986], ["Si", 0.3336, 0.1658, 0.002], ["Si", 0.4974, 0.5008, 0.0002], ["Si", 0.6647, 0.8351, 0.9993], ["Si", 0.5008, 0.0032, 0.0], ["Si", 0.6711, 0.3432, 0.999], ["Si", 0.8321, 0.6717, 0.0005], ["Si", 0.8298, 0.1671, 0.9993], ["C", 0.1649, 0.6678, 0.0147], ["C", 0.3333, 0.9997, 0.014], ["C", 0.1657, 0.166, 0.0139], ["C", 0.3311, 0.5028, 0.0127], ["C", 0.4975, 0.8337, 0.0128], ["C", 0.5012, 0.336, 0.0137], ["C", 0.6635, 0.6678, 0.0136], ["C", 0.8307, 0.0013, 0.0136], ["C", 0.6665, 0.1724, 0.0131], ["C", 0.8366, 0.5054, 0.0135], ["C", 0.9983, 0.8352, 0.0146], ["C", 0.0, 0.3318, 0.0127], ["Si", 0.1665, 0.6666, 0.0553], ["Si", 0.3336, 0.9997, 0.0552], ["Si", 0.166, 0.1665, 0.0551], ["Si", 0.3328, 0.5008, 0.0545], ["Si", 0.4993, 0.8328, 0.0545], ["Si", 0.5008, 0.334, 0.055], ["Si", 0.6657, 0.6668, 0.0549], ["Si", 0.8325, 0.0001, 0.0548], ["Si", 0.6667, 0.1681, 0.0546], ["Si", 0.834, 0.5011, 0.0549], ["Si", 0.9994, 0.8333, 0.0554], ["Si", 0.0001, 0.3326, 0.0546], ["C", 0.1667, 0.5, 0.0687], ["C", 0.3333, 0.8333, 0.0687], ["C", 0.1667, 1.0, 0.0687], ["C", 0.3333, 0.3333, 0.0687], ["C", 0.5, 0.6667, 0.0687], ["C", 0.5, 0.1667, 0.0687], ["C", 0.6667, 0.5, 0.0687], ["C", 0.8333, 0.8333, 0.0687], ["C", 0.6667, 1.0, 0.0687], ["C", 0.8333, 0.3333, 0.0687], ["C", 0.0, 0.6667, 0.0687], ["C", 0.0, 0.1667, 0.0687], ["Si", 0.1667, 0.5, 0.1101], ["Si", 0.3333, 0.8333, 0.1101], ["Si", 0.1667, 1.0, 0.1101], ["Si", 0.3333, 0.3333, 0.1101], ["Si", 0.5, 0.6667, 0.1101], ["Si", 0.5, 0.1667, 0.1101], ["Si", 0.6667, 0.5, 0.1101], ["Si", 0.8333, 0.8333, 0.1101], ["Si", 0.6667, 1.0, 0.1101], ["Si", 0.8333, 0.3333, 0.1101], ["Si", 0.0, 0.6667, 0.1101], ["Si", 0.0, 0.1667, 0.1101], ["C", 0.1667, 0.6667, 0.1239], ["C", 0.3333, 0.0, 0.1239], ["C", 0.1667, 0.1667, 0.1239], ["C", 0.3333, 0.5, 0.1239], ["C", 0.5, 0.8333, 0.1239], ["C", 0.5, 0.3333, 0.1239], ["C", 0.6667, 0.6667, 0.1239], ["C", 0.8333, 0.0, 0.1239], ["C", 0.6667, 0.1667, 0.1239], ["C", 0.8333, 0.5, 0.1239], ["C", 0.0, 0.8333, 0.1239], ["C", 0.0, 0.3333, 0.1239], ["Si", 0.1667, 0.6667, 0.1651], ["Si", 0.3333, 0.0, 0.1651], ["Si", 0.1667, 0.1667, 0.1651], ["Si", 0.3333, 0.5, 0.1651], ["Si", 0.5, 0.8333, 0.1651], ["Si", 0.5, 0.3333, 0.1651], ["Si", 0.6667, 0.6667, 0.1651], ["Si", 0.8333, 0.0, 0.1651], ["Si", 0.6667, 0.1667, 0.1651], ["Si", 0.8333, 0.5, 0.1651], ["Si", 0.0, 0.8333, 0.1651], ["Si", 0.0, 0.3333, 0.1651], ["C", 1.0, 0.5, 0.1787], ["C", 0.1667, 0.8333, 0.1787], ["C", 0.0, 0.0, 0.1787], ["C", 0.1667, 0.3333, 0.1787], ["C", 0.3333, 0.6667, 0.1787], ["C", 0.3333, 0.1667, 0.1787], ["C", 0.5, 0.5, 0.1787], ["C", 0.6667, 0.8333, 0.1787], ["C", 0.5, 1.0, 0.1787], ["C", 0.6667, 0.3333, 0.1787], ["C", 0.8333, 0.6667, 0.1787], ["C", 0.8333, 0.1667, 0.1787], ["Si", 1.0, 0.5, 0.2201], ["Si", 0.1667, 0.8333, 0.2201], ["Si", 0.0, 0.0, 0.2201], ["Si", 0.1667, 0.3333, 0.2201], ["Si", 0.3333, 0.6667, 0.2201], ["Si", 0.3333, 0.1667, 0.2201], ["Si", 0.5, 0.5, 0.2201], ["Si", 0.6667, 0.8333, 0.2201], ["Si", 0.5, 1.0, 0.2201], ["Si", 0.6667, 0.3333, 0.2201], ["Si", 0.8333, 0.6667, 0.2201], ["Si", 0.8333, 0.1667, 0.2201], ["C", 0.1667, 0.6667, 0.2339], ["C", 0.3333, 0.0, 0.2339], ["C", 0.1667, 0.1667, 0.2339], ["C", 0.3333, 0.5, 0.2339], ["C", 0.5, 0.8333, 0.2339], ["C", 0.5, 0.3333, 0.2339], ["C", 0.6667, 0.6667, 0.2339], ["C", 0.8333, 0.0, 0.2339], ["C", 0.6667, 0.1667, 0.2339], ["C", 0.8333, 0.5, 0.2339], ["C", 0.0, 0.8333, 0.2339], ["C", 0.0, 0.3333, 0.2339], ["H", 0.1667, 0.6667, 0.2573], ["H", 0.3333, 0.0, 0.2573], ["H", 0.1667, 0.1667, 0.2573], ["H", 0.3333, 0.5, 0.2573], ["H", 0.5, 0.8333, 0.2573], ["H", 0.5, 0.3333, 0.2573], ["H", 0.6667, 0.6667, 0.2573], ["H", 0.8333, 0.0, 0.2573], ["H", 0.6667, 0.1667, 0.2573], ["H", 0.8333, 0.5, 0.2573], ["H", 0.0, 0.8333, 0.2573], ["H", 0.0, 0.3333, 0.2573], ["O", 0.4564, 0.4408, 0.7966], ["O", 0.0025, 0.9037, 0.9075], ["O", 0.3974, 0.0774, 0.8835], ["O", 0.2236, 0.1652, 0.9118], ["Ca", 0.1773, 0.0212, 0.7288], ["Ca", 0.5141, 0.949, 0.868], ["O", 0.6664, 0.8409, 0.963], ["Ca", 0.0185, 0.7191, 0.6678], ["Ta", 0.1877, 0.9816, 0.8859], ["O", 0.4466, 0.1422, 0.743], ["O", 0.6063, 0.8653, 0.8357], ["Ta", 0.0161, 0.14, 0.6643], ["O", 0.8126, 0.0002, 0.9196], ["O", 0.208, 0.9242, 0.6872], ["O", 0.3662, 0.1281, 0.807], ["O", 0.8531, 0.1556, 0.6349], ["O", 0.8259, 0.0361, 0.7928], ["O", 0.7143, 0.1895, 0.7149], ["O", 0.5657, 0.8349, 0.6927], ["O", 0.3336, 0.1559, 0.6345], ["Ta", 0.3956, 0.0149, 0.7788], ["O", 0.487, 0.4901, 0.9638], ["O", 0.2282, 0.8965, 0.7623], ["Ta", 0.5836, 0.2715, 0.8791], ["O", 0.7623, 0.5711, 0.7907], ["O", 0.3141, 0.4345, 0.9107], ["O", 0.7245, 0.7496, 0.7392], ["O", 0.9394, 0.6187, 0.9267], ["O", 0.2082, 0.8259, 0.9082], ["O", 0.1937, 0.129, 0.858], ["O", 0.665, 0.228, 0.8491], ["Ca", 0.8285, 0.4013, 0.8104], ["O", 0.0152, 0.3151, 0.6806], ["O", 0.4977, 0.3578, 0.6882], ["Ca", 0.3829, 0.6294, 0.8209], ["O", 0.0194, 0.5074, 0.6344], ["O", 0.7654, 0.4459, 0.6891], ["O", 0.6524, 0.6489, 0.6801], ["O", 0.7005, 0.6749, 0.9185], ["O", 0.3132, 0.7212, 0.857], ["Ta", 0.5182, 0.6942, 0.6634], ["Ta", 0.1526, 0.497, 0.6636], ["Ta", 0.3406, 0.2835, 0.8212], ["O", 0.8193, 0.6403, 0.6362], ["O", 0.1357, 0.5583, 0.9061], ["O", 0.3377, 0.1709, 0.9663], ["O", 0.6562, 0.1607, 0.9088], ["O", 0.4158, 0.8634, 0.7971], ["O", 0.3399, 0.5393, 0.6816], ["O", 0.1269, 0.6123, 0.6878], ["O", 0.1906, 0.8471, 0.634], ["O", 0.5201, 0.3543, 0.9197], ["Ta", 0.5991, 0.2909, 0.7199], ["O", 0.1544, 0.8239, 0.9662], ["O", 0.9445, 0.3027, 0.7751], ["Ta", 0.6288, 0.5836, 0.7701], ["O", 0.1827, 0.3234, 0.9631], ["O", 0.0192, 0.5018, 0.9648], ["Ta", 0.6483, 0.0246, 0.9347], ["O", 0.7288, 0.3441, 0.7539], ["Ta", 0.3498, 0.0225, 0.6594], ["Ta", 0.7301, 0.5174, 0.9313], ["O", 0.5084, 0.5097, 0.6349], ["Ca", 0.9979, 0.3205, 0.9316], ["O", 0.1184, 0.8344, 0.8576], ["Ca", 0.4732, 0.6584, 0.931], ["Ta", 0.6488, 0.4796, 0.6627], ["O", 0.6284, 0.1138, 0.788], ["O", 0.1856, 0.2386, 0.7468], ["Ta", 0.6277, 0.9162, 0.7971], ["O", 0.475, 0.3324, 0.8556], ["O", 0.5546, 0.4423, 0.7402], ["Ta", 0.7294, 0.9065, 0.7205], ["O", 0.3058, 0.6729, 0.9623], ["O", 0.0122, 0.9674, 0.7645], ["O", 0.8209, 0.6854, 0.9649], ["O", 0.8614, 0.9897, 0.6866], ["O", 0.1674, 0.1659, 0.6867], ["O", 0.6433, 0.8182, 0.6335], ["O", 0.2845, 0.4146, 0.8458], ["Ta", 0.2061, 0.2977, 0.8796], ["O", 0.503, 0.1367, 0.6848], ["Ta", 0.7711, 0.1834, 0.7557], ["Ta", 0.133, 0.6782, 0.9389], ["O", 0.4883, 0.9939, 0.6352], ["Ta", 0.0296, 0.1393, 0.772], ["Ta", 0.1321, 0.6637, 0.8701], ["O", 0.6591, 0.3402, 0.6346], ["Ta", 0.8577, 0.866, 0.9349], ["O", 0.5676, 0.717, 0.7861], ["O", 0.1572, 0.3246, 0.6351], ["O", 0.0105, 0.0085, 0.6345], ["O", 0.7487, 0.447, 0.8936], ["O", 0.6936, 0.3812, 0.9634], ["O", 0.984, 0.9859, 0.9652], ["Ca", 0.7444, 0.222, 0.6667], ["O", 0.3361, 0.6554, 0.6354], ["O", 0.1541, 0.2152, 0.806], ["O", 0.028, 0.2622, 0.8859], ["O", 0.0115, 0.5316, 0.844], ["Ca", 0.3268, 0.3755, 0.713], ["O", 0.8186, 0.1639, 0.9634], ["O", 0.6235, 0.9481, 0.7489], ["Ta", 0.3447, 0.3093, 0.9398], ["O", 0.5133, 0.0086, 0.9644], ["O", 0.8833, 0.0972, 0.7366], ["O", 0.522, 0.8663, 0.9123]]}, "definitions": "The barrier for holes is the channel's valence edge less the insulator's, and that for electrons is the insulator's conduction edge less the channel's. By our own rule, the glass's valence edge passes over one filled level for every 20 anions, which in oxides usually puts it 0.2 to 0.7 eV under the highest, and with nitrogen can put it further. Its conduction edge passes over up to as many empty levels that are spread over fewer than ten atoms.", "run_times": ["r²SCAN and HSE06 on the channel's crystal (8 atoms): 8 s on 16 vCPUs (Intel Xeon).", "melt, quench and vibrations of the glass with PET-MAD, 6 runs (104 atoms): 1,608 to 1,800 s each on 4 vCPUs (AMD EPYC).", "r²SCAN relaxation of the glass in the DFT code, 6 runs (104 atoms): 127 to 1,175 s each on 16 vCPUs (AMD EPYC, Intel Xeon).", "levels of the glass in the DFT code, once with HSE06 and twice with dielectric-dependent PBE0, 6 runs (104 atoms): 307 to 960 s each on 16 vCPUs (AMD EPYC, Intel Xeon).", "melt and quench of the insulator on the channel with PET-MAD, 10 runs (275 atoms): 1,009 to 2,356 s each on 16 vCPUs (AMD EPYC).", "r²SCAN relaxation of the stack in the DFT code, 10 runs (371 atoms): 223 to 1,055 s each on 16 vCPUs (AMD EPYC, Intel Xeon)."]}